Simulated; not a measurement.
{"formula": "Sr2Mg17", "space_group": "P6_3/mmc", "property": "lattice thermal conductivity", "of": {"temperature_K": 600}, "method": {"name": "the phonons' Boltzmann equation with three-phonon, four-phonon and isotope scattering but none by electrons, and wave-like tunnelling between branches, on forces from r²SCAN", "program": "The DFT code, phono3py 4.13 and FourPhonon 1.3, with our own scripts for the force constants", "known_error": "In our test on six metals, against the lattice's part in published calculations that have the electrons' scattering, three came within 15% and three were about 2 to 4 times too high, and four carbides and nitrides that we checked for their high values were 4 to 9 times too high."}, "notes": ["The conductivity is a mean over directions, for the perfect lattice as it is at 0 K, whether or not that survives to this temperature.", "The force constants were fitted to the forces in 38 randomly displaced supercells, without the long-range forces of Born charges, which need a gap.", "In r²SCAN the crystal has no gap, or one of under 0.1 eV. Heat that electrons carry, which is most of a good metal's, is left out, and so is their scattering of phonons. In our test, InAs, InSb and black phosphorus, whose calculated gaps are under 0.1 eV, came within 13% of their measured conductivities. Cu, TiC and θ-TaN came within 15% of the lattice's part in published calculations that have that scattering, but W was 4 times as high. Al was about 2 to 3.5 times as high as published even without it.", "The strongest bonds set the cubic forces' share, which says little of a loosely held atom.", "The carriers' medians are weighted by the heat that each mode carries, and that of the free path needn't be the product of the other two. These medians follow whichever modes still carry the heat, so more scattering can raise them.", "Branches are counted from the lowest at each wavevector.", "The phonons' mesh has 125 wavevectors, and a listed mode's share of the heat is that of all its equivalent wavevectors together. The modes nearest Γ also stand for the longer waves that the mesh misses, so their shares, and those of the lowest frequencies, depend on the mesh.", "Tunnelling between branches is in the conductivity, and is left out of the shares of the heat and of the medians. Tunnelling isn't calculated again for any figure in grains, with one isotope or without four-phonon scattering.", "The grains' walls are taken to scatter every phonon.", "The heat capacity and the diffusivity too are the vibrations' alone.", "The supercells' electrons are smeared by 0.2 eV, which weakens any anomaly that comes from the Fermi surface.", "Wavevectors q are in the reciprocal axes of the conventional cell."], "caution": "Some of these results are doubtful; see the notes after them.", "values": {"conductivity_W_per_m_K": 1.0, "conductivity_by_axis_W_per_m_K": {"a": 1.0, "b": 1.0, "c": 1.1}, "isotopically_pure_conductivity_W_per_m_K": 1.0, "conductivity_in_100_nm_grains_W_per_m_K": 0.9, "lattice_thermal_diffusivity_mm2_per_s": 0.65, "isochoric_heat_capacity_MJ_per_m3_K": 1.58, "heat_carriers": {"median_free_path_nm": 13, "median_speed_km_per_s": 3.1, "median_lifetime_ps": 3.7, "percent_of_heat_capacity_that_carries_half_the_heat": 0.47}, "frequency_below_which_heat_is_carried_cm-1": {"50%": 48, "90%": 152}, "percent_of_heat_by_frequency_cm-1": {"0 to 25": 8, "25 to 50": 45, "50 to 75": 22, "75 to 100": 7, "100 to 125": 4, "125 to 150": 4, "150 to 175": 2, "175 to 200": 2, "200 to 225": 3, "over 225": 3}, "percent_of_heat_by_branch": {"1": 19, "2": 23, "3": 23, "4": 1, "5": 6, "6": 2, "7 to 114": 25}, "modes_that_carry_the_most_heat": [{"branch": 3, "at": "q = (1/5, 0, 0)", "equivalent_wavevectors": 6, "frequency_cm-1": 42, "speed_km_per_s": 5.4, "lifetime_ps": 7.5, "percent_of_heat": 11.2}, {"branch": 2, "at": "q = (1/5, 0, 0)", "equivalent_wavevectors": 6, "frequency_cm-1": 26, "speed_km_per_s": 3.4, "lifetime_ps": 11, "percent_of_heat": 6.9}, {"branch": 3, "at": "q = (1/5, 0, 1/5)", "equivalent_wavevectors": 12, "frequency_cm-1": 52, "speed_km_per_s": 4.5, "lifetime_ps": 4.0, "percent_of_heat": 6.9}, {"branch": 2, "at": "q = (1/5, 0, 1/5)", "equivalent_wavevectors": 12, "frequency_cm-1": 36, "speed_km_per_s": 3.4, "lifetime_ps": 6.8, "percent_of_heat": 6.7}, {"branch": 1, "at": "q = (1/5, 0, 1/5)", "equivalent_wavevectors": 12, "frequency_cm-1": 33, "speed_km_per_s": 3.2, "lifetime_ps": 6.2, "percent_of_heat": 5.6}, {"branch": 1, "at": "q = (1/5, 0, 0)", "equivalent_wavevectors": 6, "frequency_cm-1": 24, "speed_km_per_s": 3.2, "lifetime_ps": 8.8, "percent_of_heat": 4.6}, {"branch": 3, "at": "q = (0, 0, 1/5)", "equivalent_wavevectors": 2, "frequency_cm-1": 38, "speed_km_per_s": 5.3, "lifetime_ps": 9.1, "percent_of_heat": 4.2}, {"branch": 5, "at": "q = (1/5, 1/5, 0)", "equivalent_wavevectors": 6, "frequency_cm-1": 68, "speed_km_per_s": 4.1, "lifetime_ps": 3.1, "percent_of_heat": 2.0}], "heat_capacity_weighted_anharmonic_linewidth_percent_of_frequency": 4.6, "cubic_forces_at_classical_thermal_displacements_percent_of_harmonic": 28, "four_phonon_percent_of_heat_carrying_phonons_scattering": 10, "tunnelling_percent_of_conductivity": 29}, "structure": {"cell": {"a": 10.483, "c": 10.28}, "sites": [["Sr", "2b", 0, 0, 0.25], ["Sr", "2c", "1/3", "2/3", 0.25], ["Mg", "4f", "1/3", "2/3", 0.6026], ["Mg", "6g", 0.5, 0, 0], ["Mg", "12j", 0.3682, 0.0389, 0.25], ["Mg", "12k", 0.1657, 0.3314, 0.0201]], "relaxed_in": "r²SCAN", "starting_structure": "a measured one from the Crystallography Open Database"}, "ground_state": {"method": "r²SCAN", "program": "dft", "energy_above_hull_meV_per_atom": 0, "magnetic_order": "none"}, "notes_on_the_results": {"notes": ["The conductivity would be 8% higher without four-phonon scattering, and unchanged in the relaxation-time approximation.", "Our own correction for the longest sound waves, which phono3py's mesh samples poorly, gives 14% of the conductivity.", "At 600 K its phonons are strongly damped. Heat then also shifts their frequencies, which is left out, and can change the value by a third or more.", "A separate calculation of its harmonic spectrum, by frozen waves, found no imaginary mode at its own wavevectors."]}, "run_times": {"this_property": ["Drawing of randomly displaced supercells: 2 s on 4 vCPUs (AMD EPYC).", "r²SCAN single point, 14 runs (190 atoms): from 3.1 min (2×2×2 k-mesh) to 65 min (12 k-points) on 32 vCPUs, summing to 5.6 h.", "r²SCAN single point, 28 runs: from 2.4 min (114 atoms, 12 k-points) to 35 min (152 atoms, 12 k-points) on 16 vCPUs, summing to 5.4 h.", "phono3py and FourPhonon, phonon Boltzmann transport with three-phonon scattering and randomly sampled four-phonon processes, after a fit of force constants to given forces (38 atoms, 125 three-phonon q-points): 3.8 min on 16 vCPUs (AMD EPYC).", "Together these used 265 vCPU-hours."]}}